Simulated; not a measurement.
{"formula": "BaAcO2Br", "space_group": "I4mm", "property": "Bader charges", "method": {"name": "r²SCAN+rVV10, with Bader's analysis of the density", "program": "our DFT code", "known_error": "In our tests on over 100 crystals, our DFT code's and VASP's mean charges of an element differed by 0.01 e in the median, and by about 0.3 e at most, in perchlorates, where our DFT code's match a calculation with all the electrons."}, "notes": ["A Bader charge is not an oxidation state: in a salt it's usually smaller, and in an alloy it also counts how the atoms share the space.", "Our own script averages the atoms' charges, and gives any maximum of the density on a bond between two like atoms of a non-metal or metalloid to those atoms.", "The values leave out spin–orbit coupling.", "The remaining notes are on the crystal's structure and ground state.", "The gap in r²SCAN+rVV10 is typically 20 to 30% too narrow, by our tests."], "values": {"mean_charges_e": {"Ba": 1.5, "Ac": 2.17, "O": -1.42, "Br": -0.83}, "mean_basin_volumes_Å3": {"Ba": 26.4, "Ac": 25.2, "O": 15.7, "Br": 40.4}}, "structure": {"cell": {"a": 4.261, "c": 13.604}, "sites": [["Ba", "2a", 0, 0, 0], ["Ac", "2a", 0, 0, 0.3175], ["O", "4b", 0, 0.5, 0.3971], ["Br", "2a", 0, 0, 0.659]], "relaxed_in": "r²SCAN+rVV10", "starting_structure": "a calculated one from the Alexandria database"}, "ground_state": {"method": "r²SCAN+rVV10", "program": "our DFT code", "energy_above_hull_meV_per_atom": 35, "magnetic_order": "none"}, "run_times": {"this_property": ["Our DFT code, r²SCAN+rVV10 single point with Bader charges (5 atoms, 288 k-points): 8 s on 4 vCPUs (AMD EPYC)."]}}